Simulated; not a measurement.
{"material": "amorphous SiO₂/largely crystalline HfO₂ with an oxide layer of 50% Ta and 50% Zr, at 10.9×10¹⁴ cations/cm²", "family": "thinner and thicker dipole layers between amorphous silica and largely crystalline hafnia", "design": {"dopant": "Ta", "codopant": "Zr", "share": 50, "cations": 12}, "added_cations_1e14_per_cm2": {"Ta": 5.44, "Zr": 5.44}, "method": "Learned potentials made this structure. NEP89 quenched the two films, and PET-MAD relaxed them, and then, with every mass set to 25 u, melted the middle of the stack at 5000 K, held it at 3200 K for 4.5 ps, cooled it to 1400 K in 9 ps and then to 100 K, and relaxed it. r²SCAN at 500 eV (PAW, Γ point, dipole correction) then relaxed it for up to 12 steps, towards 0.12 eV/Å. Atoms tagged 0 stayed where the potentials put them, and those tagged 2 moved as one body. The undoped stacks' and crystalline oxides' values were calculated beforehand in the DFT code, with the same PAW files. A threshold shift is the vacuum step of a blank, which is the same stack with a layer of HfO₂, less this stack's. The blank's layer has as many cations as this one. What HSE06 adds to the blank is taken from a blank with eight. No cell was tested for whether bonds still join the silica to the hafnia.", "check_against_measurements": "At this dose the method failed its check. With La, Al and Y, mean shifts from the blank were 0.37 V off, where predicting no shift gives 0.29, though the three came out in the measured order. From the stack with no layer, which wasn't the check's zero, they were 0.20 V off. The measured values were interpolated or scaled from other doses, and the other elements and quantities are unchecked at this one. Measured with Ta alone, in other stacks: about +0.1 V from a cap of unknown dose (Sato et al., VLSI Symposium 2008). No measured shift was compared for Zr.", "limits": "There is no silicon channel, gate metal or fixed charge, and the layer was put at the interface by hand. The potentials have no explicit long-range electrostatics. PET-MAD's energies favour large dipoles more than r²SCAN's do, so it probably exaggerates differences between layers. The slab's free faces can set its gap. The melt's height is fixed by an assumed volume for each oxide, which the added thickness mostly repeats.", "note": "This is one small glass. Its step scatters from glass to glass by 0.6 to 1.2 V, depending on the layer, so only the mean of many is a prediction. A state's shares are as the DFT code divides it among the atoms, and another division would give other shares.", "zero_of_the_shifts": "The blank only adds HfO₂ to HfO₂, which should shift nothing, yet its vacuum step lies 0.41 ± 0.05 V from that of the stack with no layer, for an unknown cause. So the zero of these shifts is unsure by about that much, and those from the blank were mostly more negative than the measured ones. This layer's mean shift is negative from the blank and positive from the stack with no layer, so the calculation doesn't show which way it moves a threshold.", "threshold_shift_of_all_cells_V": {"mean": -0.177, "standard_error": 0.065, "cells": 128, "mean_from_the_stack_with_no_layer": 0.232}, "r2SCAN": {"vacuum_step_hafnia_less_silica_eV": -1.54, "slab_gap_eV": 3.753, "highest_filled_state_shares": {"O": 0.96, "Si": 0.0, "Hf": 0.02, "Zr": 0.01, "Ta": 0.01}, "lowest_empty_state_shares": {"O": 0.36, "Si": 0.0, "Hf": 0.03, "Zr": 0.11, "Ta": 0.49}, "threshold_shift_V": 0.483, "largest_force_left_eV_per_angstrom": 0.073, "dopants": {"Ta": {"effective_coordination_number": 5.27, "oxygen_bond_angstrom": 1.958, "share_of_its_oxygens_on_Si": 0.15, "share_of_its_oxygens_on_Hf": 0.52}, "Zr": {"effective_coordination_number": 5.69, "oxygen_bond_angstrom": 2.1, "share_of_its_oxygens_on_Si": 0.17, "share_of_its_oxygens_on_Hf": 0.53}}, "Si_O_Si_bridges": 44, "oxygens_on_one_Si": 8, "O_O_bonds": 0}, "structure_from_the_learned_potentials": {"cell_angstrom": [10.5, 10.5, 31.0], "elements": "O Si O O Si O O O Si O O O Si Si O O Si O O Si Si Si O O O O O O O Si Si O O Si O Si Si O Si O O O O O O O Si O O Si O Si O Si O Si O O O Si O O O Si O O Si Si O O O O O O Hf O O Hf O Hf O Hf O O Hf O O O O O O Hf O O Hf Hf O O Hf O Hf O O O O O O Hf Hf Hf O Hf O Hf Hf O Hf O O O O Hf O O O Hf Hf O O Hf O O O Hf O O Hf O O O Hf O O O O Zr O O Ta Ta O Zr Zr O Ta O Zr O Ta O O O O Ta O O O O O O O O Zr O O O O O O O Ta O Zr", "tags": "111010011110011110000000011011011100110100001000111110100110100100001011222122221211212122112121111122112111112221121122112212211222121112221221111111111111111111111111111111111111111", "positions_angstrom": [[0.731, 8.817, 12.621], [0.276, 8.175, 11.188], [6.002, 6.189, 9.186], [5.727, 4.44, 7.391], [3.704, 0.756, 11.606], [9.86, 3.636, 5.992], [4.069, 10.345, 7.73], [7.498, 8.343, 10.688], [0.809, 1.521, 11.98], [6.823, 3.766, 9.671], [5.742, 7.85, 12.522], [3.89, 1.062, 5.388], [5.192, 7.603, 6.176], [6.52, 1.355, 12.411], [0.805, 5.128, 10.394], [3.163, 5.805, 9.221], [1.592, 6.201, 9.404], [2.062, 2.992, 5.74], [9.553, 6.292, 6.15], [6.739, 4.906, 8.549], [4.602, 10.347, 6.185], [10.162, 10.208, 6.618], [0.714, 2.523, 7.928], [4.682, 3.587, 5.304], [3.867, 2.398, 7.646], [0.957, 5.363, 13.224], [3.215, 4.073, 13.534], [0.279, 1.008, 5.82], [8.728, 2.078, 8.97], [8.542, 8.708, 9.478], [3.622, 2.554, 6.027], [3.059, 7.483, 12.68], [4.923, 1.665, 12.174], [7.065, 8.735, 12.211], [6.201, 0.14, 6.353], [4.479, 6.776, 9.019], [4.258, 8.136, 11.844], [0.447, 1.444, 10.408], [4.22, 1.172, 8.672], [3.405, 1.105, 10.035], [7.399, 4.626, 5.416], [4.439, 8.884, 5.478], [8.222, 4.952, 7.863], [5.248, 6.187, 5.381], [5.858, 1.419, 9.019], [1.017, 6.368, 7.857], [5.783, 4.693, 5.799], [9.318, 7.638, 8.485], [3.449, 8.414, 18.274], [10.459, 5.323, 11.818], [2.286, 0.975, 12.33], [1.648, 3.826, 13.576], [8.741, 10.353, 19.722], [8.778, 4.847, 6.316], [6.677, 10.26, 12.53], [7.301, 9.563, 6.855], [8.658, 9.953, 6.077], [10.246, 0.744, 12.935], [1.427, 7.659, 10.161], [10.303, 7.266, 7.241], [7.413, 1.717, 11.119], [10.142, 0.188, 8.172], [4.367, 7.405, 7.546], [7.206, 2.19, 9.604], [7.586, 9.566, 8.458], [0.325, 8.695, 6.587], [10.347, 1.604, 8.939], [0.586, 2.57, 6.312], [9.941, 6.856, 11.658], [6.732, 8.081, 6.453], [9.794, 9.228, 10.424], [4.354, 7.792, 10.26], [8.742, 9.387, 23.682], [5.243, 6.664, 23.881], [1.744, 8.138, 25.267], [8.716, 7.691, 20.001], [3.485, 1.742, 25.691], [10.49, 0.302, 24.161], [5.236, 4.135, 23.684], [10.49, 5.551, 24.168], [1.272, 4.813, 19.778], [5.245, 8.137, 25.271], [5.325, 5.218, 19.949], [10.426, 10.419, 21.807], [6.991, 0.3, 24.168], [1.567, 0.707, 16.26], [6.989, 1.74, 25.696], [1.326, 6.001, 15.921], [10.493, 9.433, 25.634], [1.741, 6.664, 23.879], [5.839, 8.282, 19.681], [8.526, 3.867, 21.609], [1.74, 1.414, 23.875], [6.989, 0.14, 17.921], [8.737, 2.887, 25.272], [2.003, 8.916, 21.662], [3.678, 2.803, 21.473], [3.268, 5.617, 17.836], [5.324, 9.23, 21.528], [1.793, 1.244, 18.641], [1.737, 2.886, 25.268], [6.996, 9.434, 25.644], [5.332, 5.64, 16.492], [6.722, 2.809, 21.38], [3.492, 6.994, 25.691], [7.127, 0.042, 21.87], [3.415, 5.242, 22.08], [5.132, 4.151, 21.623], [0.087, 0.942, 19.891], [5.273, 4.28, 18.109], [10.489, 1.739, 25.692], [3.491, 5.551, 24.166], [8.742, 6.664, 23.88], [8.865, 10.012, 17.479], [1.848, 4.02, 21.524], [8.74, 1.417, 23.879], [10.339, 6.362, 20.214], [10.48, 4.972, 22.004], [3.495, 9.436, 25.642], [10.494, 6.991, 25.695], [1.341, 2.13, 20.976], [8.716, 9.168, 21.485], [5.248, 9.384, 23.686], [5.241, 1.413, 23.882], [6.924, 5.302, 22.067], [8.744, 8.137, 25.269], [6.99, 5.549, 24.169], [0.957, 7.033, 18.643], [9.103, 2.293, 20.483], [3.49, 0.3, 24.165], [6.98, 4.182, 25.645], [1.747, 9.385, 23.681], [8.492, 8.132, 16.924], [5.237, 2.888, 25.27], [3.472, 0.077, 22.029], [0.312, 7.775, 21.538], [6.97, 6.595, 20.313], [8.731, 4.136, 23.687], [6.995, 6.99, 25.696], [1.737, 4.135, 23.685], [5.321, 9.563, 18.212], [10.483, 4.182, 25.642], [3.486, 4.185, 25.642], [6.582, 2.873, 18.623], [5.19, 0.338, 20.012], [7.177, 1.431, 19.865], [1.136, 3.391, 17.254], [2.52, 8.503, 16.045], [8.306, 6.266, 16.969], [9.816, 9.607, 13.919], [3.821, 0.343, 17.542], [3.242, 1.286, 20.219], [2.928, 2.228, 17.054], [9.434, 0.203, 15.539], [1.3, 5.427, 17.696], [7.152, 2.161, 13.635], [1.808, 7.333, 14.309], [8.127, 5.474, 15.325], [2.074, 9.761, 17.687], [0.136, 8.356, 14.97], [6.969, 7.977, 21.883], [3.714, 8.022, 21.599], [4.08, 9.735, 11.827], [3.979, 7.17, 16.747], [3.803, 2.891, 18.779], [9.687, 1.503, 17.83], [0.246, 9.619, 18.137], [8.352, 8.626, 13.263], [4.446, 3.274, 16.227], [6.207, 4.712, 13.603], [9.153, 4.48, 12.25], [5.489, 8.271, 16.69], [4.673, 4.724, 14.733], [2.056, 9.895, 19.923], [0.926, 3.108, 12.298], [1.334, 2.886, 14.845], [8.605, 5.212, 20.216], [9.752, 5.414, 17.743], [9.194, 3.018, 15.301], [3.66, 6.55, 14.937], [10.482, 2.075, 16.172], [7.01, 5.894, 18.248], [8.024, 3.979, 13.837]]}, "structure_after_r2SCAN": {"cell_angstrom": [10.5, 10.5, 31.0], "elements": "O Si O O Si O O O Si O O O Si Si O O Si O O Si Si Si O O O O O O O Si Si O O Si O Si Si O Si O O O O O O O Si O O Si O Si O Si O Si O O O Si O O O Si O O Si Si O O O O O O Hf O O Hf O Hf O Hf O O Hf O O O O O O Hf O O Hf Hf O O Hf O Hf O O O O O O Hf Hf Hf O Hf O Hf Hf O Hf O O O O Hf O O O Hf Hf O O Hf O O O Hf O O Hf O O O Hf O O O O Zr O O Ta Ta O Zr Zr O Ta O Zr O Ta O O O O Ta O O O O O O O O Zr O O O O O O O Ta O Zr", "tags": "111010011110011110000000011011011100110100001000111110100110100100001011222122221211212122112121111122112111112221121122112212211222121112221221111111111111111111111111111111111111111", "positions_angstrom": [[0.813, 8.908, 12.457], [0.305, 8.226, 11.072], [5.997, 6.181, 9.189], [5.727, 4.44, 7.391], [3.727, 0.751, 11.618], [9.86, 3.636, 5.992], [4.069, 10.345, 7.73], [7.509, 8.297, 10.662], [0.862, 1.546, 11.922], [6.818, 3.765, 9.666], [5.745, 7.835, 12.484], [3.89, 1.062, 5.388], [5.192, 7.603, 6.176], [6.536, 1.335, 12.417], [0.83, 5.155, 10.309], [3.186, 5.808, 9.241], [1.624, 6.232, 9.366], [2.062, 2.992, 5.74], [9.553, 6.292, 6.15], [6.739, 4.906, 8.549], [4.602, 10.347, 6.185], [10.162, 10.208, 6.618], [0.714, 2.523, 7.928], [4.682, 3.587, 5.304], [3.867, 2.398, 7.646], [0.964, 5.389, 13.084], [3.291, 4.203, 13.232], [0.279, 1.008, 5.82], [8.735, 2.074, 8.992], [8.535, 8.702, 9.46], [3.622, 2.554, 6.027], [3.054, 7.385, 12.437], [4.942, 1.65, 12.198], [7.08, 8.71, 12.176], [6.201, 0.14, 6.353], [4.479, 6.776, 9.019], [4.285, 8.141, 11.761], [0.52, 1.4, 10.36], [4.22, 1.172, 8.672], [3.43, 1.081, 10.046], [7.399, 4.626, 5.416], [4.439, 8.884, 5.478], [8.222, 4.952, 7.863], [5.248, 6.187, 5.381], [5.861, 1.416, 9.03], [1.017, 6.368, 7.857], [5.783, 4.693, 5.799], [9.318, 7.638, 8.485], [3.733, 8.437, 17.969], [10.47, 5.368, 11.694], [2.324, 1.022, 12.347], [1.739, 3.895, 13.383], [9.001, 10.326, 19.405], [8.778, 4.847, 6.316], [6.69, 10.238, 12.457], [7.301, 9.563, 6.855], [8.658, 9.953, 6.077], [10.273, 0.795, 12.856], [1.45, 7.717, 10.051], [10.303, 7.266, 7.241], [7.421, 1.763, 11.139], [10.142, 0.188, 8.172], [4.367, 7.405, 7.546], [7.205, 2.194, 9.611], [7.586, 9.566, 8.458], [0.325, 8.695, 6.587], [10.347, 1.604, 8.939], [0.586, 2.57, 6.312], [9.981, 6.911, 11.566], [6.732, 8.081, 6.453], [9.775, 9.273, 10.378], [4.407, 7.89, 10.171], [9.004, 9.331, 23.31], [5.505, 6.609, 23.509], [2.006, 8.083, 24.895], [8.972, 7.671, 19.644], [3.747, 1.687, 25.319], [10.752, 0.246, 23.789], [5.498, 4.079, 23.312], [10.752, 5.495, 23.796], [1.517, 4.774, 19.443], [5.507, 8.082, 24.9], [5.578, 5.198, 19.578], [10.686, 10.391, 21.473], [7.253, 0.245, 23.796], [1.776, 0.711, 15.956], [7.251, 1.684, 25.324], [1.563, 5.916, 15.622], [10.755, 9.378, 25.262], [2.003, 6.608, 23.507], [6.128, 8.292, 19.298], [8.778, 3.856, 21.244], [2.001, 1.359, 23.503], [7.249, 0.174, 17.615], [8.999, 2.831, 24.9], [2.274, 8.88, 21.294], [3.946, 2.78, 21.105], [3.518, 5.648, 17.514], [5.578, 9.21, 21.153], [2.039, 1.24, 18.314], [1.999, 2.83, 24.896], [7.258, 9.378, 25.272], [5.566, 5.678, 16.144], [6.972, 2.798, 20.998], [3.754, 6.938, 25.319], [7.379, 0.009, 21.522], [3.675, 5.212, 21.709], [5.394, 4.13, 21.252], [0.348, 0.943, 19.579], [5.516, 4.268, 17.737], [10.751, 1.684, 25.32], [3.753, 5.495, 23.794], [9.004, 6.609, 23.508], [9.105, 9.974, 17.23], [2.115, 3.987, 21.179], [9.002, 1.362, 23.507], [10.581, 6.344, 19.868], [10.728, 4.944, 21.64], [3.757, 9.381, 25.27], [10.756, 6.936, 25.323], [1.612, 2.104, 20.65], [8.97, 9.137, 21.137], [5.51, 9.329, 23.314], [5.503, 1.358, 23.51], [7.174, 5.281, 21.698], [9.006, 8.082, 24.897], [7.252, 5.494, 23.797], [1.266, 7.021, 18.361], [9.354, 2.269, 20.169], [3.752, 0.245, 23.793], [7.242, 4.127, 25.274], [2.009, 9.33, 23.309], [8.65, 8.148, 16.61], [5.499, 2.833, 24.898], [3.739, 0.035, 21.663], [0.568, 7.754, 21.188], [7.218, 6.576, 19.946], [8.993, 4.081, 23.316], [7.256, 6.935, 25.324], [1.999, 4.08, 23.313], [5.584, 9.599, 17.848], [10.744, 4.127, 25.27], [3.748, 4.13, 25.27], [6.832, 2.876, 18.258], [5.442, 0.334, 19.656], [7.448, 1.432, 19.501], [1.362, 3.391, 17.026], [2.699, 8.511, 15.793], [8.552, 6.276, 16.633], [9.906, 9.588, 13.758], [4.064, 0.354, 17.192], [3.51, 1.274, 19.857], [3.137, 2.222, 16.696], [9.624, 0.229, 15.354], [1.575, 5.389, 17.425], [7.167, 2.108, 13.663], [1.917, 7.299, 14.128], [8.357, 5.465, 15.001], [2.32, 9.753, 17.391], [0.262, 8.339, 14.796], [7.217, 7.944, 21.518], [3.977, 7.988, 21.215], [4.06, 9.726, 11.877], [4.238, 7.205, 16.441], [4.05, 2.89, 18.416], [9.918, 1.513, 17.609], [0.495, 9.589, 17.82], [8.391, 8.622, 13.198], [4.622, 3.319, 15.869], [6.367, 4.706, 13.306], [9.187, 4.468, 12.024], [5.724, 8.331, 16.311], [4.808, 4.782, 14.397], [2.322, 9.889, 19.578], [0.967, 3.142, 12.161], [1.546, 2.916, 14.652], [8.848, 5.184, 19.846], [10.014, 5.495, 17.454], [9.377, 3.009, 15.089], [3.85, 6.629, 14.649], [10.671, 2.062, 15.93], [7.264, 5.862, 17.887], [8.137, 3.909, 13.628]]}, "run_times": ["melt and quench of 2 cells with the learned potential PET-MAD, 64 runs (183 atoms): 2,191 to 5,471 s each on 4 vCPUs (AMD EPYC, Intel Xeon).", "r²SCAN relaxation, 128 runs (183 atoms): 156 to 1,100 s each on 16 vCPUs (AMD EPYC, Intel Xeon).", "HSE06 single point, 4 runs (183 atoms): 549 to 808 s each on 16 vCPUs (AMD EPYC)."]}